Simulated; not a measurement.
{"formula": "NdPt2Si2", "space_group": "P4/nmm", "property": "plasma frequency and Fermi velocity", "method": {"name": "r²SCAN", "program": "Our DFT code and BoltzTraP2 26.3.1", "known_error": "In our tests on 28 metals, its plasma frequencies missed the measured ones by 13% in the median and were mostly too high, most of all in the magnets Fe and FeSn, at 1.7 and 2.6 times the measured."}, "notes": ["BoltzTraP2 interpolated the bands from 288 irreducible k-points. The sums over the Fermi surface are at 300 K, without spin–orbit coupling. The plasma frequency is Drude's, unscreened. All electrons are taken to have one mean free path λ, which isn't calculated. Correlations that make electrons heavier are left out.", "The remaining notes are on the crystal's structure and ground state.", "Nd is calculated as trivalent, with its 4f electrons held in the core, so their moment and levels are left out. Its PAW file is pslibrary's, regenerated with an added f projector that was set by agreement with VASP.", "The ground state's values with spin–orbit coupling are our DFT code's without it, plus the changes that VASP finds in r²SCAN, since our DFT code can't add it with our PAW files that hold 4f electrons in the core."], "structure": {"origin_choice": 2, "cell": {"a": 4.255, "c": 9.818}, "sites": [["Nd", "2c", 0.25, 0.25, 0.2554], ["Pt", "2a", 0.75, 0.25, 0], ["Pt", "2c", 0.25, 0.25, 0.6208], ["Si", "2b", 0.75, 0.25, 0.5], ["Si", "2c", 0.25, 0.25, 0.8691]], "relaxed_in": "r²SCAN", "starting_structure": "a calculated one from the Materials Project"}, "values": {"plasma_frequency_eV": 4.81, "rms_fermi_velocity_1e5_m_per_s": 5.74, "resistivity_times_mean_free_path_1e-16_ohm_m2": 13.0, "lowest_plasma_frequency_eV": 3.13, "highest_plasma_frequency_eV": 5.46, "resistivity_times_mean_free_path_along_best_axis_1e-16_ohm_m2": 10.3, "resistivity_times_mean_free_path_along_worst_axis_1e-16_ohm_m2": 27.1}, "ground_state": {"method": "r²SCAN", "program": "our DFT code", "energy_above_hull_meV_per_atom": 0, "magnetic_order_without_4f_moments": "none"}, "notes_on_the_results": {"notes": ["The plasma frequency is 5.46 eV in the ab plane and 3.13 along c, with a root mean square of 4.81. On their own k-mesh, these sums have 0.48 states per eV and atom at the Fermi level.", "The resistivity times λ is 10.3 × 10⁻¹⁶ Ω m² in the ab plane and 27.1 along c, with a harmonic mean of 13.0."]}, "run_times": {"this_property": ["Our DFT code, r²SCAN single point with band energies (10 atoms, 256 k-points, bands at 50 k-points): 15 s on 4 vCPUs (AMD EPYC).", "Our DFT code, r²SCAN single point with band energies, 4 runs (10 atoms, 256 k-points): from 10 s (bands at 126 k-points) to 17 s (bands at 320 k-points) on 16 vCPUs (AMD EPYC), summing to 55 s.", "BoltzTraP2, band interpolation and Boltzmann transport, 3 runs (10 atoms, 6 bands): from 4 s (50 irreducible k-points) to 5 s (288 irreducible k-points) on 4 vCPUs (AMD EPYC), summing to 13 s.", "Together these used 17 vCPU-minutes."]}}